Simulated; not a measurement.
{"formula": "Rb2CuMnCl5", "space_group": "Cmc2_1", "property": "magnetic ground state among collinear orders", "method": {"name": "r²SCAN+U+rVV10 (U = 1.7 eV on Mn)", "program": "dft", "known_error": "On oxides and halides with a U in our tests, it told rightly whether a magnet has a net moment or is an antiferromagnet in 158 of 184, missed measured ordered moments by 0.3 μB on average, and gave an order to 10 of 11 that really have none. Its competing phases and elements may have used any of our builds. Put on one zero, their energies agreed within 0.13 meV per atom in nine of ten, but about one magnetic run in fifty ended in another state."}, "notes": ["The moments are spins alone, and a site's is that within a sphere whose radius is about 0.4 of its atom's shortest bond.", "A label such as Cl2 counts that element's sites, in the structure's order.", "r²SCAN binds monovalent Cu in halides too weakly against divalent Cu and the metal, by 0.3 to 0.5 eV for each Cu atom in our tests against measurement. So it makes the real CuCl, CuBr and CuI unstable, and halides with less Cu too stable.", "In our tests on five chlorides and bromides, the gap in r²SCAN with a U was up to 1.5 eV too narrow."], "caution": "Some of these results are doubtful; see the notes after them.", "structure": {"cell": {"a": 3.941, "b": 18.64, "c": 12.815}, "sites": [["Rb", "4a", 0, 0.1151, 0], ["Rb", "4a", 0, 0.1293, 0.3815], ["Cu", "4a", 0, 0.443, 0.2438], ["Mn", "4a", 0, 0.207, 0.6764], ["Cl", "4a", 0, 0.0692, 0.6532], ["Cl", "4a", 0, 0.2889, 0.0452], ["Cl", "4a", 0, 0.3065, 0.3114], ["Cl", "4a", 0, 0.3381, 0.6888], ["Cl", "4a", 0, 0.4979, 0.3978]], "relaxed_in": "r²SCAN+U+rVV10 (U = 1.7 eV on Mn)", "starting_structure": "a calculated one from the Alexandria database"}, "values": {"magnetic_order": "ferromagnetic", "kind_of_order_is_decided_in_this_method": false, "net_moment_μB_per_formula_unit": 5.0, "magnetisation_T": 0.25, "site_moments_μB": {"Mn": 4.45, "Cl2": 0.05, "Cl3": 0.04}, "list_of_orders": [{"order": "spins opposed in none of the Mn–Mn pairs at 3.94 Å, all at 6.89 Å and all at 9.53 Å", "energy_meV_per_magnetic_atom": -0.1}, {"order": "spins opposed in none of the Mn–Mn pairs at 3.94 Å, all at 6.89 Å and none at 9.53 Å", "energy_meV_per_magnetic_atom": -0.1}, {"order": "spins opposed in none of the Mn–Mn pairs at 3.94 Å, half at 6.89 Å and all at 9.53 Å", "energy_meV_per_magnetic_atom": -0.1}, {"order": "spins opposed in none of the Mn–Mn pairs at 3.94 Å, half at 6.89 Å and none at 9.53 Å", "energy_meV_per_magnetic_atom": 0.0}, {"order": "parallel spins", "energy_meV_per_magnetic_atom": 0}, {"order": "spins opposed in all of the Mn–Mn pairs at 3.94 Å, half at 6.89 Å and half at 9.53 Å", "energy_meV_per_magnetic_atom": 0.2}]}, "ground_state": {"method": "r²SCAN+U+rVV10", "program": "dft", "energy_above_hull_meV_per_atom": 39}, "notes_on_the_results": {"notes": ["By their coarse meshes of k-points, the list's energies can be several meV off.", "The lowest orders that were compared lie within 1 meV per magnetic atom of each other, so in this method the crystal would order only below about 10 K, if at all, unless other pairs of spins couple more strongly.", "The magnetic order is undecided, since the lowest states are too close to rank with confidence. One of them has opposed spins and no net moment, and the values are for another.", "No state is clearly lower than this one, of those found from seven collinear starts. The list's distances and energies, per Mn, are from rougher runs with fewer k-points, on the structure relaxed from parallel spins. With the two compared states relaxed and with the full k-points, the lowest of them lies 0.1 meV per Mn below this state, which is too little to count. In the rougher runs, an opposed order at +0.2 meV per Mn has a gap in r²SCAN+U+rVV10 that is 0.09 eV wider than parallel spins'. The list leaves out further states, from 0.0 up."]}}